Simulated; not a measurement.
{"formula": "Fe3Si4", "space_group": "C2/m", "property": "electric field gradients and quadrupole couplings", "method": {"name": "r²SCAN", "program": "dft", "known_error": "In our tests on 74 crystals, none a known magnet or with a U, 83 quadrupole couplings lay typically 10% from the measured ones, but small ones can be far off, and in four salts with nearly degenerate d orbitals Fe's Mössbauer splittings were mostly 1.6 to 3 times too large."}, "notes": ["The gradients are for atoms at rest. Vzz is the tensor's principal value of largest size. A site's number counts its element's sites in the structure's order.", "The gradients are those of the magnetic state, whose order, uneven filling of the orbitals or slight distortion can give a site a gradient or an asymmetry that the structure's symmetry forbids. Where it makes a site's atoms differ, the largest is given.", "The remaining notes are on the crystal's structure and ground state.", "r²SCAN puts the magnetic metals Cr, Fe and Co too low in energy beside many of their compounds, so one that has been made can seem unstable, most of all where that element is among its competing phases.", "r²SCAN can give a metal moments that are too large, or that the real one lacks, and can choose the wrong order."], "caution": "Some of these results are doubtful; see the notes after them.", "values": {"sites": {"Fe1": {"Vzz_1e21_V_per_m2": -5.55, "asymmetry": 0.73, "Vzz_axis": "at 27° to its shortest bond (to Si)"}, "Fe2": {"Vzz_1e21_V_per_m2": 3.1, "asymmetry": 0.14, "Vzz_axis": "at 44° to its shortest bond (to Si)"}, "Si1": {"Vzz_1e21_V_per_m2": -5.19, "asymmetry": 0.18}, "Si2": {"Vzz_1e21_V_per_m2": 2.63, "asymmetry": 0.26}}}, "structure": {"cell": {"a": 11.083, "b": 3.631, "c": 4.749, "beta": 105.84}, "sites": [["Fe", "2a", 0, 0, 0], ["Fe", "4i", 0.2102, 0, 0.3431], ["Si", "4i", 0.1808, 0, 0.8339], ["Si", "4i", 0.4367, 0, 0.6649]], "relaxed_in": "r²SCAN", "starting_structure": "a guess, made by putting other elements into a known structure and scaling its cell"}, "ground_state": {"method": "r²SCAN", "program": "dft", "energy_above_hull_meV_per_atom": 200, "magnetic_order": "antiferromagnetic"}, "notes_on_the_results": {"notes": ["By Löwdin's projections, Fe1's d orbitals hold 6.90 electrons, and dxy + dx²−y² − (dxz + dyz)/2 − dz² is −0.06, with z along the axis of Vzz; Fe2's d orbitals hold 6.92 electrons, and dxy + dx²−y² − (dxz + dyz)/2 − dz² is +0.02, with z along the axis of Vzz. These counts move charge from anions to cations, so they compare only between sites with like neighbours, and to about 0.03 electron. A positive imbalance makes Vzz more positive, but uneven p orbitals, which aren't counted, often outweigh it.", "At Si1 and Si2, a coarser mesh of k-points may change the gradient by up to a quarter, or by 0.04 × 10²¹ V/m² where it is small."]}, "run_times": {"this_property": ["r²SCAN single point with electric field gradients, 2 runs (14 atoms, spin-polarised): 20 s (525 k-points) and 80 s (1,080 k-points) on 16 vCPUs (AMD EPYC).", "r²SCAN single point (14 atoms, 525 k-points, spin-polarised): 32 s on 16 vCPUs (AMD EPYC).", "Together these used 35 vCPU-minutes."]}}